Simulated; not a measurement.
{"formula": "BaTi4O9", "space_group": "Pmmn", "property": "relaxed structure and ground state", "method": {"name": "PBE0", "program": "dft", "in_general": "The crystal is relaxed with density functional theory in a plane-wave PAW code, using PBE0, a hybrid functional with a quarter of exact exchange, with spin. DFT starts from a learned potential's guess (PET-MAD or PET-OMat) where that lies near the starting structure, and from the starting structure too where the guess goes far. A few collinear magnetic orders are tried wherever a moment survives, and the relaxation keeps the starting symmetry unless such an order lowers it. All this is at 0 K, for perfectly ordered crystals, without zero-point energy, spin–orbit coupling, a Hubbard U or long-range dispersion forces. Here r²SCAN relaxes each crystal first and searches its magnetic orders. PBE0 then relaxes it again on a coarser k-mesh, and its energy is corrected to the usual mesh by the change that r²SCAN shows between the two. In HSE06, where we tested it, that leaves an error of about 2 meV per atom in an insulator, and up to 20 in a metal. Where both functionals give a crystal no moments and a gap of over 0.15 eV, and r²SCAN shows that the coarser mesh displaces its structure, that is corrected in the same way."}, "values": {"volume_Å3_per_atom": 12.36, "density_g_per_cm3": 4.54, "band_gap_eV": 5.25, "least_direct_gap_eV": 5.5, "magnetic_order": "none"}, "structure": {"origin_choice": 2, "cell": {"a": 3.772, "b": 14.545, "c": 6.309}, "sites": [["Ba", "2a", 0.25, 0.25, 0.2161], ["Ti", "4e", 0.25, 0.538, 0.6955], ["Ti", "4e", 0.25, 0.6284, 0.2476], ["O", "2b", 0.25, 0.75, 0.1626], ["O", "4e", 0.25, 0.0101, 0.3475], ["O", "4e", 0.25, 0.0988, 0.7599], ["O", "4e", 0.25, 0.5962, 0.9363], ["O", "4e", 0.25, 0.6504, 0.5418]], "relaxed_in": "PBE0", "starting_structure": "a calculated one from the Materials Project", "before_relaxation": {"space_group": "Pmmn", "origin_choice": 2, "cell": {"a": 3.797, "b": 14.599, "c": 6.331}, "sites": [["Ba", "2a", 0.25, 0.25, 0.2123], ["Ti", "4e", 0.25, 0.5378, 0.6934], ["Ti", "4e", 0.25, 0.628, 0.2461], ["O", "2b", 0.25, 0.75, 0.1608], ["O", "4e", 0.25, 0.0104, 0.3493], ["O", "4e", 0.25, 0.0991, 0.7593], ["O", "4e", 0.25, 0.5957, 0.9381], ["O", "4e", 0.25, 0.6509, 0.5425]]}}, "notes_on_the_results": {"notes": ["Relaxed BaTi₄O₉: space group Pmmn, 28 atoms in the primitive cell, 12.36 Å³ per atom, 4.54 g/cm³", "Neighbours: Ba has 10 O (4 at 2.83, 2 at 3.04 and 4 at 3.08 Å) [4 more O at 3.59 to 3.62 Å]. Ti1 has 6 O (5 at 1.74 to 2.03 and 1 at 2.30 Å) [TiO₆ octahedron, uneven bonds, angles 77 to 108°]. Ti2 has 6 O at 1.85 to 2.11 Å [TiO₆ octahedron, uneven bonds, angles 78 to 102°]. O1 has 2 Ti at 1.85 Å (146° apart) and 2 Ba at 3.04 Å. O2 has 4 Ti (2 at 1.95, 1 at 2.11 and 1 at 2.30 Å). O3 has 3 Ti (2 at 1.94 and 1 at 2.03 Å). O4 has 2 Ti at 1.74 and 2.02 Å (164° apart) and 2 Ba at 3.08 Å. O5 has 2 Ti at 1.88 and 1.90 Å (111° apart) and 2 Ba at 2.83 Å. The shortest Ti–Ti distance is 3.09 Å, Ba–Ti 3.66 Å and Ba–Ba 3.77 Å.", "Formation energy: −3.256 eV per atom, from bcc Ba (space group Im-3m), ω-Ti (space group P6/mmm; PBE0 puts this form 12 meV per atom lower than hcp Ti) and O₂ molecules.", "Magnetism: no moments.", "r²SCAN had relaxed the crystal to 12.46 Å³ per atom.", "Band gap (PBE0): 5.25 eV, indirect, from the zone-boundary point k = (0.5, 0.5, 0.5) to Γ. The least direct gap is 5.50 eV, at Γ. On this structure r²SCAN's gap is 3.28 eV, and its least direct gap is 3.52 eV. Here k is in the reciprocal axes of the conventional cell."]}, "run_times": {"this_calculation": ["r²SCAN single point, 2 runs (28 atoms): 6 s (12 k-points) and 18 s (24 k-points, spin-polarised) on 4 vCPUs (AMD EPYC).", "r²SCAN single point, 2 runs (28 atoms, 112 k-points): 9 to 14 s each on 16 vCPUs.", "r²SCAN relaxation (28 atoms, 24 k-points, 8 steps): 13 s on 16 vCPUs (AMD EPYC).", "PBE0 relaxation (28 atoms, 12 k-points, 6 steps): 73 s on 16 vCPUs (AMD EPYC).", "r²SCAN single point with band energies, 2 runs (28 atoms, 24 k-points): 6 s (bands at 22 k-points) and 16 s (bands at 57 k-points) on 16 vCPUs.", "PBE0 single point with band energies (28 atoms, 18 k-points, bands at 4 k-points): 81 s on 16 vCPUs (Intel Xeon).", "Together these used 58 vCPU-minutes."]}}